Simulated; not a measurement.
{"formula": "Ba2TiGe2O8", "space_group": "P4bm", "property": "the electronic and static permittivities, Born charges and optical vibrations at Γ", "method": {"name": "the dielectric response, starting from the crystal as relaxed in revPBE", "program": "our DFT code", "run_in": "revPBE", "as_run": ["Our DFT code calculated the response to a field and the vibrations at Γ by perturbation theory in revPBE, for the relaxed crystal."], "by_quantity": ["birefringence: revPBE, of the electrons alone, at long wavelengths; in size", "refractive index: revPBE, of the electrons alone, at long wavelengths"], "in_general": "Perturbation theory gives the electronic permittivity and, except in most magnets, the Born charges. Where it can't take the ground state's functional, another stands in. Harmonic vibrations give the ions' part. Against measurements, r²SCAN's electronic permittivity was typically 5% off (HSE06's 2%), at worst 31% high or 66% low, and the top frequency 3%. Across 120 crystals, r²SCAN's static permittivity was typically 4% off below 20, and 21% above. Our DFT code gives the electrons' response and force constants. A repeat uses VASP. Our own scripts take slopes where runs give only forces or Berry phases, impose symmetry and sum rules, find the modes, and apply Gonze and Lee's formulas."}, "notes": ["Our DFT code calculated the response to a field and the vibrations at Γ by perturbation theory in revPBE, for the relaxed crystal."], "caution": "Some of these results are doubtful; see the notes after them.", "structure": {"cell": {"a": 8.904, "c": 5.552}, "sites": [["Ba", "4c", 0.1726, 0.6726, 0], ["Ti", "2a", 0, 0, 0.433], ["Ge", "4c", 0.3674, 0.8674, 0.4717], ["O", "2a", 0, 0, 0.7373], ["O", "2b", 0.5, 0, 0.3359], ["O", "4c", 0.3704, 0.8704, 0.7848], ["O", "8d", 0.0816, 0.1984, 0.3212]], "relaxed_in": "revPBE", "starting_structure": "a measured one from the Crystallography Open Database"}, "values": {"electronic_permittivity": 3.4, "static_permittivity": null, "refractive_index": 1.843, "birefringence": 0.048, "lowest_optical_vibration_at_Γ_in_cm⁻¹": 19, "highest_vibration_at_Γ_without_the_longitudinal_shift_in_cm⁻¹": 878, "highest_vibration_at_Γ_with_the_longitudinal_shift_in_cm⁻¹": 910}, "notes_on_the_results": {"notes": ["Electronic permittivity ε∞, with the ions held: 3.45 in the plane of a and b and 3.28 along c, with a mean of 3.40. Well below the gap and above the vibrations, the mean gives a refractive index of 1.843, and the birefringence is 0.048, with the lower index for a field along c.", "Born charges in e, as means over directions, with their range over an element's sites: Ba +2.76, Ti +3.89, Ge +3.16, O −2.15 to −1.44.", "The static permittivity is too unsure to count as a result. It rests on a polar vibration so soft, at 29 cm⁻¹, that a small error in the forces would change it by more than a fifth. As calculated, the static permittivity would be 38.5 in the plane of a and b and 9.87 along c, with a mean of 29.0. The polar vibrations' mean frequency, weighted by what each adds and taken over inverse squares, is only roughly 34 cm⁻¹.", "Optical vibrations at Γ, without the longitudinal shift, run from 19 to 878 cm⁻¹, and number 75. The lowest one's kinetic energy is 100% Ba, and the highest one's 76% O and 23% Ti. With the field that a long polar wave brings, the highest frequency in any direction is 910 cm⁻¹."], "on_the_method": {"caveats": ["The static permittivity is too unsure to count as a result. It rests on a polar vibration so soft, at 29 cm⁻¹, that a small error in the forces would change it by more than a fifth."]}}, "run_times": {"this_calculation": ["Our DFT code, revPBE DFPT Γ-point phonons, permittivity and Born charges with their ground state (26 atoms, 24 k-points, 96-point k-mesh for the field's response in a reduced basis): 27 min on 16 vCPUs (Intel Xeon)."]}}